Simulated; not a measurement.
{"formula": "C11H12N2OS", "space_group": "P-1", "property": "electric field gradients and quadrupole couplings", "method": {"name": "r²SCAN+rVV10", "program": "dft", "known_error": "In our tests on 74 crystals, 83 quadrupole couplings of various elements lay typically 10% from the measured ones, and within 25% four times in five, though small ones can be far off."}, "notes": ["The gradients are for atoms at rest. Vzz is the tensor's principal value of largest size. A coupling is the size of eQVzz/h, for the isotope's tabulated quadrupole moment Q (Stone, IAEA, INDC(NDS)-0833, 2021). A site's number counts its element's sites in the structure's order.", "Our tests had no ²H, and no ¹⁴N in a molecule. Where water or a CH₃, NH₃ or NH₄ group turns, a measured coupling is an average, and can be far smaller.", "The remaining notes are on the crystal's structure and ground state.", "In a crystal of molecules, the gap in r²SCAN+rVV10 was typically 35 to 45% narrower than by G₀W₀ in our tests."], "caution": "Some of these results are doubtful; see the notes after them.", "values": {"sites": {"C1": {"Vzz_1e21_V_per_m2": -2.24, "asymmetry": 0.51}, "C2": {"Vzz_1e21_V_per_m2": 2.6, "asymmetry": 0.19}, "C3": {"Vzz_1e21_V_per_m2": 3.73, "asymmetry": 0.77}, "C4": {"Vzz_1e21_V_per_m2": -1.33, "asymmetry": 0.73}, "C5": {"Vzz_1e21_V_per_m2": -0.79, "asymmetry": 0.9}, "C6": {"Vzz_1e21_V_per_m2": 2.45, "asymmetry": 0.24}, "C7": {"Vzz_1e21_V_per_m2": -2.28, "asymmetry": 0.19}, "C8": {"Vzz_1e21_V_per_m2": 0.73, "asymmetry": 0.11}, "C9": {"Vzz_1e21_V_per_m2": 0.39, "asymmetry": 0.23}, "C10": {"Vzz_1e21_V_per_m2": 2.53, "asymmetry": 0.13}, "C11": {"Vzz_1e21_V_per_m2": 2.77, "asymmetry": 0.32}, "H1": {"Vzz_1e21_V_per_m2": 2.93, "asymmetry": 0.06, "isotope": "2H", "quadrupole_coupling_size_MHz": 0.203, "highest_NQR_line_MHz": 0.155}, "H2": {"Vzz_1e21_V_per_m2": 2.74, "asymmetry": 0.02, "isotope": "2H", "quadrupole_coupling_size_MHz": 0.189, "highest_NQR_line_MHz": 0.143}, "H3": {"Vzz_1e21_V_per_m2": 2.76, "asymmetry": 0.03, "isotope": "2H", "quadrupole_coupling_size_MHz": 0.191, "highest_NQR_line_MHz": 0.144}, "H4": {"Vzz_1e21_V_per_m2": 2.81, "asymmetry": 0.03, "isotope": "2H", "quadrupole_coupling_size_MHz": 0.194, "highest_NQR_line_MHz": 0.147}, "H5": {"Vzz_1e21_V_per_m2": 2.98, "asymmetry": 0.07, "isotope": "2H", "quadrupole_coupling_size_MHz": 0.206, "highest_NQR_line_MHz": 0.158}, "H6": {"Vzz_1e21_V_per_m2": 2.66, "asymmetry": 0.04, "isotope": "2H", "quadrupole_coupling_size_MHz": 0.184, "highest_NQR_line_MHz": 0.14}, "H7": {"Vzz_1e21_V_per_m2": 2.77, "asymmetry": 0.01, "isotope": "2H", "quadrupole_coupling_size_MHz": 0.192, "highest_NQR_line_MHz": 0.144}, "H8": {"Vzz_1e21_V_per_m2": 2.93, "asymmetry": 0.22, "isotope": "2H", "quadrupole_coupling_size_MHz": 0.203, "highest_NQR_line_MHz": 0.163}, "H9": {"Vzz_1e21_V_per_m2": 2.61, "asymmetry": 0.04, "isotope": "2H", "quadrupole_coupling_size_MHz": 0.181, "highest_NQR_line_MHz": 0.137}, "H10": {"Vzz_1e21_V_per_m2": 2.79, "asymmetry": 0.06, "isotope": "2H", "quadrupole_coupling_size_MHz": 0.193, "highest_NQR_line_MHz": 0.148}, "H11": {"Vzz_1e21_V_per_m2": 2.79, "asymmetry": 0.03, "isotope": "2H", "quadrupole_coupling_size_MHz": 0.193, "highest_NQR_line_MHz": 0.146}, "H12": {"Vzz_1e21_V_per_m2": 2.92, "asymmetry": 0.07, "isotope": "2H", "quadrupole_coupling_size_MHz": 0.202, "highest_NQR_line_MHz": 0.155}, "O": {"Vzz_1e21_V_per_m2": -14.7, "asymmetry": 0.07, "isotope": "17O", "quadrupole_coupling_size_MHz": 9.12, "highest_NQR_line_MHz": 2.73}, "N1": {"Vzz_1e21_V_per_m2": -7.0, "asymmetry": 0.36, "Vzz_axis": "at 89° to the line to its nearest atom, an H", "isotope": "14N", "quadrupole_coupling_size_MHz": 3.46, "highest_NQR_line_MHz": 2.91}, "N2": {"Vzz_1e21_V_per_m2": -6.2, "asymmetry": 0.54, "Vzz_axis": "at 55° to its shortest bond (to C)", "isotope": "14N", "quadrupole_coupling_size_MHz": 3.06, "highest_NQR_line_MHz": 2.71}, "S": {"Vzz_1e21_V_per_m2": 17.7, "asymmetry": 0.8, "isotope": "33S", "quadrupole_coupling_size_MHz": 29.8, "highest_NQR_line_MHz": 16.4}}}, "structure": {"cell": {"a": 5.234, "b": 7.291, "c": 13.442, "alpha": 93.12, "beta": 90.41, "gamma": 106.83}, "sites": [["C", "2i", 0.0525, 0.3512, 0.3073], ["C", "2i", 0.0682, 0.6464, 0.8654], ["C", "2i", 0.0728, 0.2329, 0.6403], ["C", "2i", 0.0867, 0.3091, 0.4672], ["C", "2i", 0.0968, 0.169, 0.8229], ["C", "2i", 0.1216, 0.4103, 0.2114], ["C", "2i", 0.2096, 0.7656, 0.6778], ["C", "2i", 0.2413, 0.2668, 0.7339], ["C", "2i", 0.2777, 0.2144, 0.9156], ["C", "2i", 0.328, 0.7593, 0.8487], ["C", "2i", 0.4013, 0.8204, 0.7543], ["H", "2i", 0.0133, 0.6015, 0.9398], ["H", "2i", 0.0275, 0.0139, 0.8064], ["H", "2i", 0.0811, 0.7837, 0.1641], ["H", "2i", 0.1761, 0.1407, 0.9792], ["H", "2i", 0.3206, 0.4982, 0.197], ["H", "2i", 0.3115, 0.4225, 0.7496], ["H", "2i", 0.3411, 0.3686, 0.9361], ["H", "2i", 0.3955, 0.4099, 0.5706], ["H", "2i", 0.4197, 0.2209, 0.7179], ["H", "2i", 0.3996, 0.0905, 0.2604], ["H", "2i", 0.4572, 0.1689, 0.9033], ["H", "2i", 0.4734, 0.8001, 0.9097], ["O", "2i", 0.1598, 0.8668, 0.3664], ["N", "2i", 0.2017, 0.3255, 0.5603], ["N", "2i", 0.2171, 0.3934, 0.3917], ["S", "2i", 0.2467, 0.8257, 0.5547]], "relaxed_in": "r²SCAN+rVV10", "starting_structure": "a measured one from the Crystallography Open Database"}, "ground_state": {"method": "r²SCAN+rVV10", "program": "dft", "energy_above_hull_meV_per_atom": 149, "magnetic_order": "none"}, "notes_on_the_results": {"notes": ["By Löwdin's projections, N1's p orbital along the axis of Vzz holds 1.57 electrons, and the two across it 1.24 each on average; N2's p orbital along the axis of Vzz holds 1.55 electrons, and the two across it 1.20 each on average. These counts move charge from anions to cations, so they compare only between sites with like neighbours, and to about 0.03 electron. In our tests such counts followed large changes of a gradient, but not always those of about 10%.", "Where the asymmetry is near 1, Vzz's sign and axis say little."]}, "run_times": {"this_property": ["r²SCAN+rVV10 single point with electric field gradients (54 atoms, 96 k-points): 38 s on 16 vCPUs (AMD EPYC).", "r²SCAN+rVV10 single point (54 atoms, 96 k-points): 36 s on 16 vCPUs (AMD EPYC).", "Together these used 20 vCPU-minutes."]}}